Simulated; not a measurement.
{"step": "Ir(C2H4)2(Cp)* → Ir(C2H4)(Cp)* + C2H4*", "covered_by": "CO*, 9 in the cell, or 5.6 a nm²", "abbreviations": {"Cp": "cyclopentadienyl, C5H5"}, "face": "Ir(111)", "about": "Part of a network of reactions for the thermal atomic layer deposition of Ir on itself. The slab was cut from the crystal at rev-vdW-DF2's lattice (a = 3.859 Å), and is 11.1 Å thick, with its lowest 67% of atoms held. In rev-vdW-DF2's tests of this slab with Cl, CO and an adatom, a finer k-mesh than the energies' moved an energy of adsorption by up to 0.02 eV (1.0%), a wider cell (where the site was the same) by 0.05 eV (2.3%), and more held layers by 0.06 eV (2.9%), where the percentages are of those energies' mean size.", "method": "Plane-wave PAW DFT in our DFT code. rev-vdW-DF2 made the structures and vibrations, from starts that learned potentials proposed, and r²SCAN+rVV10, optB88-vdW and RPBE are single points on those structures. optB88-vdW is close kin to rev-vdW-DF2, so their agreement shows little. RPBE has no dispersion, so it binds large fragments too weakly, to the slab and to each other. A star marks what is adsorbed. Energies are electronic, with no zero-point energy unless they say so. PET-MAD ran with D3 dispersion. The slab is Ir150, with its lowest 100 atoms held, in a cell of 1.61 nm² by 32.5 Å, with a dipole correction. Its k-mesh is 2×2 shifted for structures and 3×3 shifted for energies, which are extrapolated from a Gaussian smearing of 0.2 eV. Each energy had a search for lower electronic states. rev-vdW-DF2's also tested for a magnet, and the other methods have spin only where it found one. In a bond or a structure the slab's atoms are marked (s) and the layer's (l), and z is from the slab's highest atom under the layer alone. Atoms count as bonded within 1.22 times the sum of their covalent radii plus 0.1 Å, and hollows of different stacking aren't told apart. Wavenumbers are with the slab held still, so by the reduced mass the stretch of a bond to one of its atoms is too low, by up to about half where that atom is much the lighter. The layer is held still too, so the stretch of a heavy atom's bond to one of its light atoms can be several times too low. The layer's copies are spectators, and whatever the equation names is added to them. Every structure has that same count, which stay whole on the slab but are arranged anew, and its energy is taken against the layer alone, as its own search arranged it, which needn't be the lowest way. What is added can squeeze the spectators into the rest of a small cell, which can cost more than on a wide face at this coverage. Only a metal atom that is added, bare or in a complex, may bond to spectators, and not if one of its ligands is their like. Any other bond to one counts as another species, and so as another step. Whether such a layer would form, or last at a process's temperature, isn't tested here. Each reactant and product is at its lowest found, in a cell of its own with the whole layer. But Ir(C2H4)2(Cp)* was sought by landing the free molecule, so a lower form may lie behind a barrier. A path may pass through such a form, and the values still count from the given one.", "the_layer_alone_in_rev-vdW-DF2": {"copies_by_their_bonds": {"C to 1 Ir": 9}}, "search": "The learned potential PET-MAD began 32 scans, tried tops in 112 further arrangements of the spectators, and refined the lowest. DFT tried 1 of its lowest paths, and a lower one may exist. Moves between sites, of the spectators too, are taken to be faster than the step.", "known_errors": ["Against 15 barriers of small molecules on Ru, Rh, Ir and NiAl, derived from measurements (three are those of functionals that match molecular beams, one of them RPBE), the mean absolute error was 0.41 eV (46% of the mean size) in rev-vdW-DF2, 0.50 (55%) in r²SCAN+rVV10, 0.35 (39%) in optB88-vdW and 0.16 (18%) in RPBE. On average rev-vdW-DF2 put the 7 from the gas 0.56 eV (77%) too low, the 5 splittings on the surface 0.29 eV (31%) too low and the 3 recombinations 0.28 eV (22%) too high. In rev-vdW-DF2, 29 differences between them of over 0.2 eV (0.87 on average) were 58% off, and 86% had the right sign. So rev-vdW-DF2 missed our pass mark (0.2 eV and 25%, with differences under 50% off and 85% right in sign). RPBE met it. Trends between faces are barely tested. No measured case had a halogen, a precursor or a large ligand, or was on Mo or a silicide.", "In all 26 whole reactions that were checked against tabulated enthalpies (of metal halides, carbonyls and RuO₄), all four methods put the way from the gaseous precursor to the film too far uphill, by a mean 1.6 to 1.9 eV a molecule (47% to 57% of the mean size). Their spread doesn't show this error, and how it's shared among the steps is unknown.", "That check is of clean faces. Among spectators only two values were checked, water's binding among O on Ru and CO's barrier to burning among O on Rh (with 0.44 of a layer, against the measured 0.5), and the mean absolute error was 0.18 eV (20% of the mean size) in rev-vdW-DF2, 0.33 (37%) in r²SCAN+rVV10, 0.18 (21%) in optB88-vdW and 0.27 (30%) in RPBE. These are too few for a pass.", "A lower arrangement may exist. A fragment that is no step's reactant has seldom had such a start.", "Of 161 random states and tops on covered faces, a search twice as long from another seed found one lower by over 0.1 eV for 29 (18%), by 1.12 eV at most, and only a higher one for 25. It found one for 1 of the 2 that had none.", "In 14 random cases with no spin in the narrower cells, VASP's r²SCAN+rVV10 gave the saddles' heights over their two ends within 0.008 eV of this program's on average (1.0% of their mean size), and 0.04 eV at worst."], "outcome": "The top is a saddle that was converged on DFT's forces, with a negative curvature along its mode. DFT relaxations from its two sides gave the structures before and after it. Those could stop at 0.05 eV/Å, so either may be a shelf and no true minimum. It's the highest point of a path of several stages, not all of which DFT followed.", "top_above_the_reactants_eV": {"covered": {"rev-vdW-DF2": 1.35, "r²SCAN+rVV10": 1.23, "optB88-vdW": 1.41, "RPBE": 2.66, "range": "1.43 eV, 86% of their mean size (0.18 eV without RPBE)"}}, "top_above_the_free_molecule_eV": {"covered": {"rev-vdW-DF2": 0.39, "r²SCAN+rVV10": -0.01, "optB88-vdW": 0.28, "RPBE": 3.44, "range": "3.45 eV, 335% of their mean size (0.40 eV without RPBE)", "signs": "too near zero to tell"}}, "rates": {"about": "By transition-state theory, at kT/h over the highest in free energy of the top and the two sides, with no tunnelling, diffusion or count of equivalent paths. Where two fragments meet, a constant is per site, and is to be multiplied by both coverages. The adsorbate's atoms vibrate harmonically on a rigid slab, with imaginary modes and those under 50 cm⁻¹ raised to that, which understates the entropy of what is loosely bound. They leave out the layer's own vibrations and the entropy of its arrangements. The products apart have no energy here, so no rise to them is counted.", "°C": [200, 300, 400], "forward": {"rev-vdW-DF2_zero_point_change_to_the_top_eV": -0.04, "rev-vdW-DF2_prefactor_over_the_top_at_300_°C_per_s": "4.2e+11", "log10_rate_constant_per_s": {"rev-vdW-DF2": [-2.4, 0.1, 1.8], "r²SCAN+rVV10": [-1.0, 1.2, 2.8], "optB88-vdW": [-3.0, -0.4, 1.4], "RPBE": [-16.3, -11.4, -8.0], "range": [15.3, 12.6, 10.8], "range_without_RPBE": [2.0, 1.6, 1.4]}}, "from_the_gas": {"about": "Of an ideal gas that is trapped at every collision, and then either leaves or takes this step, on 15 sites a nm². It assumes a free way to where the path begins, which may be a ready hole in the layer, so the real chance may be orders of magnitude lower.", "collisions_per_site_and_s_at_10_Pa": [4600.0, 4100.0, 3800.0], "log10_chance_per_collision_if_the_way_in_is_free": {"rev-vdW-DF2": [-11.0, -10.1, -9.5], "r²SCAN+rVV10": [-6.7, -6.6, -6.5], "optB88-vdW": [-9.8, -9.1, -8.6], "RPBE": [-43.5, -36.9, -32.3], "range": [36.8, 30.3, 25.8], "range_without_RPBE": [4.3, 3.5, 3.0]}}}, "in_rev-vdW-DF2": {"apart": {"Ir(C2H4)2(Cp)*": "C to 1 Ir"}, "along_the_path": {"before": {"eV_against_the_top_on_the_structures_mesh": -0.88, "parting_Ir1–C8_Å": 2.04, "bonded": "Ir to 1 Ir; H to 1 Ir; C to 1 Ir"}, "top": {"eV_against_the_top_on_the_structures_mesh": 0.0, "parting_Ir1–C8_Å": 3.18, "bonded": "Ir to 1 Ir; C to 1 Ir (×2)"}, "after": {"eV_against_the_top_on_the_structures_mesh": -1.1, "parting_Ir1–C8_Å": 3.99, "bonded": "Ir to 1 Ir; C to 1 Ir (×2); Ir to a spectator's C"}}, "at_the_top": {"bonds_to_the_slab_Å": {"Ir1–Ir(s)": [2.76], "C8–Ir(s)": [2.12], "C11–Ir(s)": [2.15]}, "own_bonds_Å": {"Ir1–C2": 2.2, "Ir1–C5": 2.21, "C2–C5": 1.4, "C8–C11": 1.49, "Ir1–C14": 2.31, "Ir1–C16": 2.26, "C14–C16": 1.42, "Ir1–C18": 2.19, "C16–C18": 1.44, "Ir1–C20": 2.21, "C18–C20": 1.43, "Ir1–C22": 2.21, "C14–C22": 1.44, "C20–C22": 1.44}, "bader_charge_e": 0.42, "bader_charges_e": {"Ir1": 0.44, "C2": -0.12, "C5": -0.08, "C8": -0.12, "C11": -0.11, "C14": -0.05, "C16": -0.06, "C18": -0.07, "C20": -0.08, "C22": -0.07}, "work_function_eV": {"the_layer_alone": 6.1, "with_it": 4.76}, "wavenumbers_cm-1": "56i 50 75 92 103 120 123 145 162 214 246 267 281 301 330 368 443 446 505 527 545 583 694 706 795 800 809 821 831 852 869 888 906 913 932 978 1000 1002 1005 1030 1037 1040 1046 1107 1165 1196 1232 1234 1330 1340 1344 1376 1381 1385 1409 1475 2805 2864 2971 3026 3034 3063 3064 3117 3141 3153 3156 3168 3189", "to_the_nearest_spectators_Å": ["H9–C(l) 2.29", "H13–C(l) 2.32", "H4–C(l) 2.37"], "structure_Å": "Ir1 0.00 0.00 2.69; C2 -1.18 1.85 2.75; H3 -1.99 1.87 1.99; H4 -0.54 2.72 2.76; C5 -1.38 1.17 3.95; H6 -2.29 0.58 4.14; H7 -0.87 1.54 4.84; C8 -2.94 -0.87 1.87; H9 -3.83 -0.63 2.45; H10 -2.09 -0.25 2.20; C11 -2.54 -2.30 1.86; H12 -1.68 -2.57 2.48; H13 -3.39 -2.94 2.13; C14 0.69 -0.57 4.82; H15 0.30 -0.14 5.74; C16 1.79 -0.08 4.07; H17 2.41 0.78 4.29; C18 1.96 -0.96 2.93; H19 2.74 -0.88 2.19; C20 0.95 -1.97 2.98; H21 0.84 -2.81 2.28; C22 0.12 -1.68 4.11; H23 -0.74 -2.26 4.44; Ir(s) -0.39 -0.28 -0.03; Ir(s) -3.13 -0.33 -0.17; Ir(s) -1.82 -2.67 -0.13; C(l) -6.03 -0.62 1.78; C(l) -3.41 -5.24 1.77; C(l) -0.49 4.88 1.77"}}, "notes": ["The clean face's top is no saddle.", "The two faces' tops are bound in unlike ways, so their difference includes a change of path.", "In RPBE the reactant lies above the free molecule at this structure, so barriers and rates from that state mean little there."], "run_times": ["a search for a fragment's layers with the learned potential PET-MAD (212 atoms): 5,103 s on 16 vCPUs (AMD EPYC).", "anneals by molecular dynamics, and relaxations with a learned potential, and not DFT (168 atoms): 141 s on one shared H100.", "relaxations with a learned potential, and not DFT (168 atoms): 1 s on one shared H100.", "rev-vdW-DF2 relaxation of a slab in our DFT code, 4 runs (168 atoms): 200 to 463 s each on 16 vCPUs (AMD EPYC, Intel Xeon).", "a run of our DFT code that needed more memory, 3 runs (168 to 191 atoms): 357 to 475 s each on 16 vCPUs (Intel Xeon).", "rev-vdW-DF2 single point on a slab in our DFT code, with a search for lower electronic states, 2 runs (168 atoms): 722 to 909 s each on 32 vCPUs (AMD EPYC, Intel Xeon).", "a search for a fragment's poses with the learned potential PET-MAD (173 atoms): 1,392 s on 16 vCPUs (AMD EPYC).", "a search for a step's saddles with the learned potential PET-MAD, 2 runs (173 to 191 atoms): 5,626 to 9,484 s each on 16 vCPUs (AMD EPYC).", "a search for a fragment's poses among spectators with the learned potential PET-MAD (191 atoms): 700 s on 16 vCPUs (Intel Xeon).", "rev-vdW-DF2 search for a saddle and its ends in our DFT code, with the learned potential PET-MAD choosing the steps (191 atoms): 4,384 s on 16 vCPUs (Intel Xeon).", "r²SCAN+rVV10 single point on a slab in our DFT code, with a search for lower electronic states, 2 runs (168 to 191 atoms): 867 to 895 s each on 16 vCPUs (AMD EPYC).", "optB88-vdW single point on a slab in our DFT code, with a search for lower electronic states, 2 runs (168 to 191 atoms): 353 to 378 s each on 16 vCPUs (AMD EPYC, Intel Xeon).", "RPBE single point on a slab in our DFT code, with a search for lower electronic states, 2 runs (168 to 191 atoms): 244 to 256 s each on 16 vCPUs (AMD EPYC).", "rev-vdW-DF2 single point on a slab in our DFT code, with a search for lower electronic states (168 atoms): 229 s on 16 vCPUs (Intel Xeon).", "a run of our DFT code that needed more memory (191 atoms): 1,179 s on 32 vCPUs (Intel Xeon).", "rev-vdW-DF2 single point on a slab in our DFT code, with a search for lower electronic states (191 atoms): 863 s on 60 vCPUs (AMD EPYC).", "rev-vdW-DF2 force constants of an adsorbate by finite differences in our DFT code, 4 runs (191 atoms): 1,953 to 4,694 s each on 16 vCPUs (AMD EPYC, Intel Xeon)."]}